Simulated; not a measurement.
{"formula": "Li2SnF6", "space_group": "P-31m", "property": "relaxed structure and formation energy", "method": {"name": "r²SCAN", "program": "dft", "known_error": "On oxides and halides in our tests, it missed measured formation enthalpies by 0.07 eV per atom and volumes by 1% on average. Its competing phases and elements may have used any of our builds. Put on one zero, their energies agreed within 0.13 meV per atom in nine of ten, but about one magnetic run in fifty ended in another state."}, "notes": ["A learned potential took the relaxation's first steps, and DFT finished it. No distortion of lower symmetry was looked for, except any that an order of spins or orbitals brings, so the crystal may be unstable against one.", "The values with spin–orbit coupling rest on a further run, with no atom moved. All the others leave it out.", "The hull is built from a list of measured and predicted phases of these elements, in the same method. Most of those were relaxed by a learned potential and then loosely by DFT, which in a few left the potential's cell as it was.", "The formation energy is relative to bcc Li, grey Sn and F₂ molecules.", "The relaxed crystal is itself among the listed phases, one from the Materials Project.", "The gap of a halide in r²SCAN is typically 25 to 35% too narrow, by our tests."], "structure": {"cell": {"a": 4.924, "c": 4.554}, "sites": [["Li", "2c", "1/3", "2/3", 0], ["Sn", "1b", 0, 0, 0.5], ["F", "6k", 0.3269, 0, 0.2466]], "relaxed_in": "r²SCAN", "before_relaxation": {"source": "a calculated one from the Materials Project", "space_group": "P-31m", "cell": {"a": 4.91, "c": 4.538}, "sites": [["Li", "2c", "1/3", "2/3", 0], ["Sn", "1b", 0, 0, 0.5], ["F", "6k", 0.3291, 0, 0.245]]}}, "values": {"formation_energy_eV_per_atom": -2.991, "energy_above_hull_meV_per_atom": 0, "cohesive_energy_eV_per_atom": 4.29, "band_gap_eV": 6.32, "gap_is_direct": false, "least_direct_gap_eV": 6.37, "density_g_per_cm3": 4.28, "volume_Å3_per_atom": 10.62, "magnetic_order": "none", "formation_energy_with_spin_orbit_eV_per_atom": -2.988, "band_gap_with_spin_orbit_eV": 6.33, "least_direct_gap_with_spin_orbit_eV": 6.37, "dimensions_of_bonding": 3, "is_polar": false, "nearest_neighbours_Å": {"Sn–F": 1.98, "Li–F": 2.0}, "neighbours": {"Li": "6 F at 2.00 Å [LiF₆ octahedron]", "Sn": "6 F at 1.98 Å [SnF₆ octahedron]", "F": "1 Sn at 1.98 Å and 2 Li at 2.00 Å"}, "shortest_distances_of_other_pairs_Å": {"Li–Li": 2.84, "Li–Sn": 3.64}, "lowest_mixture_of_other_formulas": [{"formula": "LiSnF5", "space_group": "C2/c", "share_of_atoms": 0.778, "formation_energy_eV_per_atom": -2.851, "structure_is_from": "Alexandria"}, {"formula": "LiF", "space_group": "Fm-3m", "share_of_atoms": 0.222, "formation_energy_eV_per_atom": -3.171, "structure_is_from": "the Materials Project"}], "energy_above_that_mixture_meV_per_atom": -68}, "notes_on_the_results": {"notes": ["Through its 6 F, Li shares edges with 3 Li, and corners with 6 Sn. Through its 6 F, Sn shares corners with 12 Li.", "Learned potentials relaxed some other structures of this formula and put them higher, and DFT didn't calculate them, so one may still be lower. The nearest are in space groups P4_2/mnm and P321, and are estimated to lie about 15 and 35 meV per atom higher.", "No moments survive from a start with parallel spins.", "The band gap is indirect, from M to Γ. The least direct gap lies at Γ."]}, "run_times": {"relaxation_and_ground_state": ["r²SCAN single point, 3 runs (9 atoms): from 5 s (8×8×8 k-mesh) to 8 s (80 k-points) on 4 vCPUs, summing to 19 s.", "r²SCAN relaxation (9 atoms, 5×5×5 k-mesh, 6 steps): 5 s on 4 vCPUs (AMD EPYC).", "r²SCAN single point with band energies, 2 runs (9 atoms, 5×5×5 k-mesh): 4 s (bands at 21 k-points) and 8 s (bands at 106 k-points) on 4 vCPUs (Intel Xeon 6975P-C).", "r²SCAN+SOC single point with band energies (9 atoms, 80 k-points, bands at 10 k-points): 8 s on 4 vCPUs (Intel Xeon 6975P-C).", "Together these used 2.9 vCPU-minutes."]}}